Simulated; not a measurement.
{"fragment": "Rh(CH3C(O)CC(CH3)O)(acac)", "formula": "RhC10H13O4", "abbreviations": {"acac": "acetylacetonate, C5H7O2"}, "face": "RhAl(110)", "about": "Part of a network of reactions for the thermal atomic layer deposition of RhAl on itself. The slab was cut from the crystal at rev-vdW-DF2's lattice (a = 2.990 Å), and is 6.4 Å thick, with its lowest 50% of atoms held and Al and Rh outermost. In rev-vdW-DF2 it had the lowest surface energy of 8 endings of 5 low-index faces that aren't polar, each in its smallest cell, at chemical potentials midway between those of the film's equilibria with its two neighbouring solids. In rev-vdW-DF2's tests of this slab with Cl, CO and an adatom, a finer k-mesh than the energies' moved an energy of adsorption by up to 0.04 eV (2.3%), a wider cell (where the site was the same) by 0.009 eV (0.5%), and more held layers by 0.06 eV (3.7%), where the percentages are of those energies' mean size.", "method": "Plane-wave PAW DFT. rev-vdW-DF2 made the structures and vibrations, from starts that learned potentials proposed, and r²SCAN+rVV10, optB88-vdW and RPBE are single points on those structures. optB88-vdW is close kin to rev-vdW-DF2, so their agreement shows little, and RPBE has no dispersion, so it binds large fragments too weakly. A star marks what is adsorbed. Each fragment is alone in its cell on a clean face, where a film that grows is crowded and rough. Energies are electronic, with no zero-point energy unless they say so. The slab is Al56Rh56, with its lowest 56 atoms held, in a cell of 1.77 nm² by 25 Å, with a dipole correction. Its k-mesh is 2×2 shifted for structures and 2×2 shifted for energies, which are extrapolated from a Gaussian smearing of 0.2 eV. Each energy had a search for lower electronic states. rev-vdW-DF2's also tested for a magnet, and the other methods have spin only where it found one. Free molecules and solids were relaxed in rev-vdW-DF2 too, in cells and meshes of their own, and each method has one cutoff for them and the slab. Atoms count as bonded within 1.22 times the sum of their covalent radii plus 0.1 Å, and hollows of different stacking aren't told apart. Wavenumbers are with the slab held still, so by the reduced mass the stretch of a bond to one of its atoms is too low, by up to about half where that atom is much the lighter.", "search": "The learned potential PET-MAD relaxed 112 starts, which were made by docking it at random sites. It then tried 96 changes to the lowest. Another learned potential relaxed 144 more starts. DFT relaxed 4 of the proposed structures.", "known_errors": ["Against 9 binding energies of H, O and small molecules on Ru, Rh and Ir, derived from measurements, the mean absolute error was 0.33 eV (29% of the mean size) in rev-vdW-DF2, 0.49 (43%) in r²SCAN+rVV10, 0.33 (29%) in optB88-vdW and 0.29 (25%) in RPBE. In rev-vdW-DF2, all of them were too strong. RPBE's error is mostly that of NH₃ and two alkanes, which it binds too weakly or not at all. In rev-vdW-DF2, 7 differences between them of over 0.2 eV (0.61 on average) were 25% off, and 100% had the right sign. So rev-vdW-DF2 missed our pass mark (0.2 eV and 25%, with differences under 50% off and 85% right in sign). Trends between faces are barely tested. No measured case had a halogen, a precursor or a large ligand, or was on Mo or a compound.", "In all 26 whole reactions that were checked against tabulated enthalpies (of metal halides, carbonyls and RuO₄), all four methods put the way from the gaseous precursor to the film too far uphill, by a mean 1.6 to 1.9 eV a molecule (47% to 57% of the mean size). Their spread doesn't show this error, and how it's shared among the steps is unknown.", "A random 75 early fragments were searched again, about three times as hard and from another seed. In rev-vdW-DF2 that found a state over 0.1 eV lower (3% of a mean formation energy) in 6 of them, by at most 0.8 eV. The larger ones among them had had about 50 to 65 starts on PET-MAD, where later ones have 112."], "first_starts_that_became_something_else_on_PET-MAD": {"Rh(CH3C(O)CHC(CH3)OC(C(CH3)(O))C(CH3)O)*": 1}, "formation_energy_eV": {"reaction": "Rh(solid) + 10 CH4(g) + 4 H2O(g) → Rh(CH3C(O)CC(CH3)O)(acac)* + 17.5 H2(g)", "rev-vdW-DF2": 9.36, "r²SCAN+rVV10": 10.46, "optB88-vdW": 8.86, "RPBE": 13.26, "range": "4.40 eV, 42% of their mean size (1.60 eV without RPBE)", "signs": "agree"}, "in_rev-vdW-DF2": {"bonded": "Rh to 2 Al and 1 Rh; O to 1 Al (×2); O to 1 Al and 1 Rh; C to 1 Rh", "bonds_to_the_slab_Å": {"Rh1–Al(s)": [2.4, 2.87], "Rh1–Rh(s)": [2.71], "O7–Al(s)": [1.97], "O21–Al(s)": [1.87], "O21–Rh(s)": [2.32], "C22–Rh(s)": [2.13], "O28–Al(s)": [1.89]}, "own_bonds_Å": {"C2–C6": 1.49, "Rh1–O7": 2.1, "C6–O7": 1.32, "C6–C8": 1.39, "C8–C10": 1.42, "C10–C11": 1.51, "Rh1–O15": 2.09, "C10–O15": 1.27, "Rh1–C20": 2.1, "C16–C20": 1.51, "C20–O21": 1.38, "Rh1–C22": 2.17, "C20–C22": 1.45, "C22–C23": 1.44, "C23–C24": 1.5, "C23–O28": 1.28}, "bader_charge_e": -1.99, "bader_charges_e": {"Rh1": 0.08, "C2": 0.0, "C6": 0.64, "O7": -1.26, "C8": -0.04, "C10": 0.79, "C11": 0.02, "O15": -1.1, "C16": 0.03, "C20": 0.48, "O21": -1.25, "C22": -0.26, "C23": 0.79, "C24": 0.01, "O28": -1.29}, "work_function_eV": {"clean": 5.02, "with_it": 3.92}, "d_band_centre_of_the_bonded_atoms_when_clean_eV": -1.62, "largest_move_of_a_slab_atom_Å": 0.25, "poses_and_their_eV_above_it_on_the_structures_mesh": [["Rh to 2 Al and 1 Rh; O to 1 Al (×2); O to 1 Al and 1 Rh; C to 1 Rh", 0.0], ["Rh to 2 Al and 2 Rh; C to 1 Rh (×3); O to 1 Al (×3)", 0.03], ["Rh to 2 Al and 2 Rh; C to 1 Rh (×3); O to 1 Al (×2); C to 1 Al and 1 Rh; O to 1 Al and 1 Rh", 0.15], ["Rh to 2 Al and 2 Rh; C to 1 Rh (×2); O to 1 Al (×2); C to 1 Al and 1 Rh", 0.22]], "structure_Å": "Rh1 0.00 0.00 2.03; C2 -4.23 -0.58 3.11; H3 -4.70 -0.23 2.16; H4 -4.84 -0.24 3.95; H5 -4.24 -1.68 3.05; C6 -2.83 -0.07 3.17; O7 -2.04 -0.49 2.20; C8 -2.45 0.82 4.16; H9 -3.25 1.11 4.85; C10 -1.19 1.44 4.37; C11 -1.09 2.52 5.42; H12 -0.19 2.37 6.03; H13 -0.97 3.49 4.91; H14 -1.98 2.57 6.06; O15 -0.11 1.18 3.76; C16 1.64 -1.61 3.86; H17 1.37 -0.82 4.56; H18 0.90 -2.42 3.94; H19 2.62 -2.03 4.16; C20 1.71 -1.16 2.42; O21 1.74 -2.26 1.60; C22 2.17 0.10 1.87; C23 2.63 1.23 2.65; C24 2.99 1.18 4.10; H25 3.50 0.25 4.36; H26 2.06 1.24 4.70; H27 3.62 2.04 4.35; O28 2.83 2.37 2.10; Al(s) 0.36 1.07 -0.09; Al(s) -2.11 -0.78 0.25; Rh(s) 0.34 -1.60 -0.12; Al(s) 2.85 -2.54 0.12; Rh(s) 2.79 0.06 -0.17; Al(s) 2.77 2.68 0.23"}, "run_times": ["a search for a fragment's poses with the learned potential PET-MAD (140 atoms): 1,184 s on 16 vCPUs (AMD EPYC).", "relaxations with a learned potential, and not DFT (140 atoms): 42 s on one shared H100.", "rev-vdW-DF2 relaxation of a slab, 5 runs (112 to 140 atoms): 67 to 761 s each on 16 vCPUs (AMD EPYC, Intel Xeon).", "rev-vdW-DF2 single point on a slab, with a search for lower electronic states, 4 runs (112 to 140 atoms): 44 to 1,714 s each on 16 vCPUs (AMD EPYC, Intel Xeon).", "r²SCAN+rVV10 single point on a slab, with a search for lower electronic states, 2 runs (112 to 140 atoms): 207 to 1,756 s each on 16 vCPUs (AMD EPYC, Intel Xeon).", "optB88-vdW single point on a slab, with a search for lower electronic states, 2 runs (112 to 140 atoms): 58 to 71 s each on 16 vCPUs (AMD EPYC, Intel Xeon).", "RPBE single point on a slab, with a search for lower electronic states, 2 runs (112 to 140 atoms): 45 to 163 s each on 16 vCPUs (AMD EPYC, Intel Xeon).", "rev-vdW-DF2 force constants of an adsorbate by finite differences in the DFT code, 5 runs (140 atoms): 796 to 1,606 s each on 16 vCPUs (AMD EPYC, Intel Xeon)."]}